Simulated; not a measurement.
{"formula": "LiI", "space_group": "Fm-3m", "property": "an insulator's onset of absorption, refractive index and limiting solar efficiency", "method": {"name": "an absorption spectrum, starting from the crystal as relaxed in r²SCAN+rVV10", "program": "dft", "settings": {"gap": "own", "wavelength": 589, "thickness": 500}, "run_in": "r²SCAN+rVV10", "by_quantity": ["optical gap: r²SCAN+rVV10 with independent particles and r²SCAN+rVV10's gap, where absorption reaches 1 per μm; by direct transitions alone, 0.26 eV above the indirect gap", "birefringence: r²SCAN+rVV10 with independent particles and r²SCAN+rVV10's gap, at 589 nm; in size", "birefringence: r²SCAN+rVV10 with independent particles and r²SCAN+rVV10's gap, at long wavelengths; in size", "electronic permittivity: r²SCAN+rVV10 with independent particles and r²SCAN+rVV10's gap", "refractive index: r²SCAN+rVV10 with independent particles and r²SCAN+rVV10's gap, at 589 nm", "refractive index: r²SCAN+rVV10 with independent particles and r²SCAN+rVV10's gap, at long wavelengths"], "in_general": "Direct transitions are summed as independent particles, usually on r²SCAN's bands, and all are moved by one shift, to the chosen method's least direct gap. Excitons, local fields, phonons and spin–orbit coupling are left out. Abbe numbers are typically a quarter too high, and absorption near the edge is often only half the measured. The DFT code gives the shifted dielectric function and the gap's transitions, from few k-points, since it interpolates by k·p theory. Our own scripts work out the absorption, indices, Kane energy and a film's limiting efficiency under NREL's ASTM G173 spectrum."}, "values": {"photon_energy_at_which_absorption_reaches_1_per_μm_in_eV": "5.21 (by direct transitions alone, 0.26 eV above the indirect gap)", "height_of_the_onset_of_absorption_above_the_band_gap_in_eV": 0.26, "Kane_energy_of_the_transition_across_the_least_direct_gap_in_eV": 13.97, "spread_of_the_onset_of_absorption_between_polarisations_in_eV": 0, "absorption_coefficient_at_589_nm_in_per_μm": 0, "limiting_solar_efficiency_of_a_film_500_nm_thick_in_%": 0, "refractive_index_at_589_nm": 2.11, "refractive_index_at_589_nm_if_that_lies_below_the_direct_gap": 2.11, "long-wave_refractive_index_by_independent_particles": 2.05, "electronic_permittivity_by_independent_particles": 4.19, "birefringence_at_589_nm": 0, "birefringence_at_589_nm_if_that_lies_below_the_direct_gap": 0, "long-wave_birefringence_by_independent_particles": 0, "Abbe_number": 23.2}, "structure": {"cell": {"a": 5.964}, "sites": [["Li", "4a", 0, 0, 0], ["I", "4b", 0.5, 0.5, 0.5]], "relaxed_in": "r²SCAN+rVV10", "starting_structure": "a measured one from the Crystallography Open Database"}, "notes_on_the_results": {"notes": ["Optical spectrum by independent particles, in the DFT code with r²SCAN+rVV10, without excitons, local fields, phonons or spin–orbit coupling. The least direct gap is the same as in r²SCAN+rVV10, 5.19 eV. The band gap in r²SCAN+rVV10 is 4.96 eV, and without phonons nothing is absorbed between the two.", "The transition across r²SCAN+rVV10's least direct gap, at Γ, is allowed: its Kane energy 2|p|²/m is 13.97 eV, as a mean over polarisations. That is summed over the 3 transitions within about 0.03 eV of the lowest.", "Averaged over polarisations, absorption reaches 1 per μm (10⁴ cm⁻¹) at 5.21 eV, which is 0.26 eV above the band gap of 4.96 eV, and 10 per μm at 5.57 eV. At 589 nm (2.10 eV) there is none.", "Up to 12 eV, the mean ε₂ has peaks of 17 at 6.6 eV and 10 at 7.3 eV.", "With the ions held, the mean permittivity is 4.19 in the static limit, for a long-wave index of 2.05. At 589 nm the refractive index is 2.11. The index rises by 0.0479 from 656 to 486 nm, for an Abbe number of 23.2.", "So wide a gap takes little sunlight: a film 500 nm thick would have a limiting efficiency of 0.0%."]}, "run_times": {"this_calculation": ["r²SCAN+rVV10 single point with independent-particle optics, 2 runs (2 atoms, 7×7×7 k-mesh): 3 s (1 k-point for the optics, 7 empty bands) and 5 s (11 empty bands) on 4 vCPUs (Intel Xeon)."]}}